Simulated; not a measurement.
{"formula": "Cu3Ga", "space_group": "P6_3/mmc", "property": "electric field gradients and quadrupole couplings", "method": {"name": "r²SCAN", "program": "dft", "known_error": "In our tests on 74 crystals, 83 quadrupole couplings of various elements lay typically 10% from the measured ones, and within 25% four times in five, though small ones can be far off."}, "notes": ["The gradients are for atoms at rest. Vzz is the tensor's principal value of largest size. A coupling is the size of eQVzz/h, for the isotope's tabulated quadrupole moment Q (Stone, IAEA, INDC(NDS)-0833, 2021)."], "caution": "Some of these results are doubtful; see the notes after them.", "structure": {"cell": {"a": 5.168, "c": 4.198}, "sites": [["Cu", "6h", 0.8347, 0.6694, 0.25], ["Ga", "2c", "1/3", "2/3", 0.25]], "relaxed_in": "r²SCAN", "starting_structure": "a calculated one from the Materials Project"}, "values": {"sites": {"Cu": {"Vzz_1e21_V_per_m2": -1.2, "asymmetry": 0.74, "Vzz_axis": "at right angles to c", "isotope": "63Cu", "quadrupole_coupling_size_MHz": 6.4, "highest_NQR_line_MHz": 3.48}, "Ga": {"Vzz_1e21_V_per_m2": -0.44, "asymmetry": 0.0, "isotope": "69Ga", "quadrupole_coupling_size_MHz": 1.83, "highest_NQR_line_MHz": 0.915}}}, "ground_state": {"method": "r²SCAN", "program": "dft", "energy_above_hull_meV_per_atom": 0, "magnetic_order": "none"}, "notes_on_the_results": {"notes": ["At Cu, a coarser mesh of k-points changes the gradient by 8%.", "By Löwdin's projections, Cu's d orbitals hold 9.75 electrons, and dxy + dx²−y² − (dxz + dyz)/2 − dz² is −0.02, with z along the axis of Vzz. These counts move charge from anions to cations, so they compare only between sites with like neighbours, and to about 0.03 electron. A positive imbalance makes Vzz more positive, but uneven p orbitals, which aren't counted, often outweigh it.", "At Ga, a coarser mesh of k-points may change the gradient by up to a quarter, or by 0.04 × 10²¹ V/m² where it is small."]}, "run_times": {"this_property": ["r²SCAN single point with electric field gradients (8 atoms, 5,120 k-points): 14 s on 16 vCPUs (AMD EPYC).", "r²SCAN single point with electric field gradients (8 atoms, 2,160 k-points): 22 s on 4 vCPUs (AMD EPYC).", "r²SCAN single point (8 atoms, 1,200 k-points): 27 s on 4 vCPUs (AMD EPYC).", "Together these used 7.0 vCPU-minutes."]}}